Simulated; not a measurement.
{"series": "Knocking the modifier's own atom off bare Cu(110), along the normal (8 in the cell, or 11.2 per nm²)", "what_changes": "the modifier, and with it the site", "about": "These values are gathered from the members' own records, and the series may have further members that aren't given here. A pair of members is compared in the methods that have both. The methods disagree on it if two put it in opposite orders, each by more than any stated margin, and it's otherwise too close to tell if one is within that margin. Signs are counted likewise. A percentage is null where the mean size is within the margin. Agreement between methods doesn't show that they're right.", "quantities": [{"quantity": "the least kick that takes it off, in eV", "methods_and_checks": ["Molecular dynamics in r²SCAN in VASP, on few k-points, with each threshold found to within 3%. Where surfaces are compared, each has one site, chosen for its few bonds to the host, and beside a foreign atom if any is. It needn't be the easiest site. A group's atoms all get the same velocity, and the threshold for a recoil of just one of them could be quite different. A sample was searched again in other functionals. Three thresholds in r²SCAN were checked against electron-beam damage. A threshold's largest part is the energy to free an atom, which was checked by 24 elements' cohesive energies, without zero-point or spin–orbit terms. In r²SCAN those are a mean of 0.36 eV (6%) off, and the differences between elements 0.51 eV (25%), of which 94% have the right sign. The three thresholds meet the marks that were set beforehand, but those differences miss theirs, of 20%, so a comparison between elemental solids is rough."], "members": [{"member": "added Br: Br from atom 69, with 2 bonds to Cu", "r²SCAN": 4.36}, {"member": "added Cl: Cl from atom 66, with 2 bonds to Cu", "r²SCAN": 4.61}, {"member": "added N: N from atom 46, with 4 bonds to Cu", "r²SCAN": 6.01}, {"member": "added S: S from atom 46, with 4 bonds to Cu", "r²SCAN": 6.21}]}, {"quantity": "the frozen removal energy, in eV", "methods_and_checks": ["In VASP, on few k-points. The energy to take the kicked atoms far away with every atom frozen, theirs and the slab's, as single points on the r²SCAN structure. The slab and the free atoms are each neutral, and each the lowest that a few starting spins led to. The other methods start from r²SCAN's electronic states, and only rVV10 has long-range dispersion. Nothing relaxes, so it's more than a desorption energy. It can't be measured."], "members": [{"member": "added Br: Br from atom 69, with 2 bonds to Cu", "r²SCAN": 3.7, "r²SCAN+rVV10": 3.84, "PBEsol": 3.9, "RPBE": 3.1}, {"member": "added Cl: Cl from atom 66, with 2 bonds to Cu", "r²SCAN": 3.52, "r²SCAN+rVV10": 3.67, "PBEsol": 3.77, "RPBE": 3.0}, {"member": "added N: N from atom 46, with 4 bonds to Cu", "r²SCAN": 5.52, "r²SCAN+rVV10": 5.64, "PBEsol": 6.31, "RPBE": 4.95}, {"member": "added S: S from atom 46, with 4 bonds to Cu", "r²SCAN": 5.5, "r²SCAN+rVV10": 5.71, "PBEsol": 5.92, "RPBE": 4.61}], "agreement": {"margin": 0.1, "all methods": {"on_each_member's_sign": {"agree": 4, "disagree": 0}, "on_each_pair's_order": {"agree": 4, "disagree": 0, "too_close_to_tell": 2}}, "r²SCAN+rVV10 against r²SCAN": {"on_each_member's_sign": {"agree": 4, "disagree": 0}, "on_each_pair's_order": {"agree": 5, "disagree": 0, "too_close_to_tell": 1}, "mean_difference": 0.155, "mean_absolute_difference_as_percent_of_the_mean_size": 3.4, "mean_absolute_difference_in_changes_between_members_as_percent_of_their_mean_size": 3.6}, "PBEsol against r²SCAN": {"on_each_member's_sign": {"agree": 4, "disagree": 0}, "on_each_pair's_order": {"agree": 5, "disagree": 0, "too_close_to_tell": 1}, "mean_difference": 0.415, "mean_absolute_difference_as_percent_of_the_mean_size": 9.1, "mean_absolute_difference_in_changes_between_members_as_percent_of_their_mean_size": 24.9}, "RPBE against r²SCAN": {"on_each_member's_sign": {"agree": 4, "disagree": 0}, "on_each_pair's_order": {"agree": 4, "disagree": 0, "too_close_to_tell": 2}, "mean_difference": -0.645, "mean_absolute_difference_as_percent_of_the_mean_size": 14.1, "mean_absolute_difference_in_changes_between_members_as_percent_of_their_mean_size": 14.6}}}]}